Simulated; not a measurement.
{"formula": "Ba2Ag2CoO2Se2", "space_group": "I4/mmm", "property": "vacancy", "of": {"defect": "O vacancy", "charge": 0}, "method": {"name": "r²SCAN supercell, relaxed in a fixed cell", "program": "dft", "known_error": "In 25 pure metals the vacancy's energy was 0.3 eV from the measured one on average and up to 1.1 eV off, and O's in twelve oxides 0.8 eV and up to 1.9; no alloy or metallic compound was checked, and of magnetic compounds only two oxides, whose O vacancies were 0.3 and 0.9 eV too high."}, "notes": ["Only the neutral defect was calculated, though in a crystal with a gap a charged one may cost less.", "The remaining notes are on the crystal's structure and ground state.", "r²SCAN can choose the wrong magnetic order, or give one to a crystal that really has none."], "caution": "The crystal's structure or ground state is in some doubt; see the notes after the results.", "values": {"formation_energy_with_its_atom_put_in_its_element_eV": null, "element_as": null, "change_of_net_moment_muB": null}, "structure": {"cell": {"a": 4.202, "c": 20.323}, "sites": [["Ag", "4d", 0, 0.5, 0.25], ["Ba", "4e", 0, 0, 0.4134], ["Co", "2a", 0, 0, 0], ["O", "4c", 0, 0.5, 0], ["Se", "4e", 0, 0, 0.1616]], "relaxed_in": "r²SCAN", "starting_structure": "a measured one from the Crystallography Open Database"}, "ground_state": {"method": "r²SCAN", "program": "dft", "energy_above_hull_meV_per_atom": 62, "magnetic_order": "antiferromagnetic"}, "notes_on_the_results": {"notes": ["Its energy isn't settled. The crystal itself has a lower form, into which the defect lets it relax. With the atom put back, the supercell of 72 atoms relaxes to 6 meV per atom under the crystal, or 0.43 eV in all. There O has moved furthest, by 0.37 Å, and to within 0.1 Å the space group is P1. In a supercell of 72 atoms that repeats every 11.9 Å, the calculation gave 4.14 eV for the vacancy, against O₂ molecules. The vacancy is set against the supercell relaxed without it, which lies 0.43 eV under the undistorted crystal. A lone vacancy's energy in this crystal may be very different, so nothing here counts as a value. A learned potential (PET-OMat) gave DFT its first guess.", "The remaining notes are on the crystal's structure and ground state.", "Without a U, the gap in r²SCAN of a compound with moments on an open d shell can be several times too narrow."]}, "run_times": {"this_property": ["The learned potential PET-OMat, relaxations of a supercell with a vacancy (71 atoms, 1 defect position): 29 s on 16 vCPUs (Intel Xeon).", "r²SCAN relaxation in a fixed cell, 3 runs (6 k-points, spin-polarised): from 10 min (72 atoms, 14 steps) to 16 min (71 atoms, 17 steps) on 16 vCPUs, summing to 37 min.", "r²SCAN single point, 2 runs (18 atoms, spin-polarised): 91 s (60 k-points) and 2.4 min (24 k-points) on 4 vCPUs (Intel Xeon).", "r²SCAN single point, 4 runs (spin-polarised): from 3.8 min (71 atoms, 15 k-points) to 8.4 min (72 atoms, 15 k-points) on 16 vCPUs, summing to 23 min.", "Together these used 16 vCPU-hours.", "Its runs, timed or not, include those on the perfect crystal, but not any shared ones behind its element's energy."]}}